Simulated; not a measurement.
{"material": "amorphous Hf₅₂Si₃₉Nb₉ oxide", "family": "amorphous high-κ oxides", "design": {"base": "Hf", "second": "Nb", "second_percent": 9, "third": "Si", "third_percent": 39, "fourth": null, "fourth_percent": 0, "nitrogen": 0}, "nominal_atomic_percent": {"Hf": 17.08, "Nb": 2.96, "O": 67.16, "Si": 12.81}, "method": "One cell of this glass, which learned potentials quenched from the melt and DFT then relaxed. One cell's values scatter about the glass's. Springs kept the hot anions from pairing. So fast a quench leaves more disorder than a real glass has, and the composition may really crystallise or unmix. VASP then calculated the cells in r²SCAN+rVV10 at one k-point, without spin. A cell counts as relaxed if no force is over 0.15 eV/Å. A learned potential proposes how the ions follow a strain or a field, and directions in which it slides are pinned. That can leave one cell's modulus a fifth too high. The moduli are Voigt's averages, an upper bound. Neighbours are counted within 1.32 times the cation's usual distance to its three nearest anions, and their means are over the cations. The mean bond length averages each kind of bond's median. The formation energy is from the elements' crystals and molecules, whose runs had their own cutoff and k-meshes, with no correction. The electrons' responses are plain r²SCAN's. The spectrum is of independent electrons on a finer mesh, with the empty bands raised by HSE06's shift. Tauc's line is fitted where α is 30,000 to 200,000 per cm, and no gap is given where it ends well below the cells' lowest transitions. The index is at 633 nm, from ε∞ in a finite field, with that spectrum's dispersion.", "check_against_measurements": {"summary": "Against measurements on dense films and bulk glasses of oxides and oxynitrides, this method's mean error, and its root-mean-square error in a change, were: density 1% low and 5% (45 cases); Young's modulus 18% low and 21% (29 cases); index 1% high and 3% (34 cases); dielectric constant κ 3% low and 37% (76 cases); Tauc gap 13% low and 23% (31 cases, and 1 with no value). Over amorphous materials of all sorts, they were 1% high and 2% for 50 bond lengths, and 1% high and 13% for 53 coordination numbers. No formation energy or thermal conductivity was compared.", "properties": {"density": {"bar": "met", "least_change_taken_as_resolved": "12%"}, "Young's modulus": {"bar": "missed, with an error in a change of 21% (23% among films), against a bar of 11% and 64% for predicting no change", "least_change_taken_as_resolved": "26%"}, "refractive index": {"bar": "missed, with an error in a change of 4.1% among films, against a bar of 3.5% and 19% for predicting no change", "least_change_taken_as_resolved": "7%"}, "dielectric constant κ": {"bar": "missed, with an error in a change of 37% (45% among films), against a bar of 15% and 90% for predicting no change", "least_change_taken_as_resolved": "57%"}, "Tauc gap": {"bar": "missed, with an error in a change of 23%, against a bar of 9% and 39% for predicting no change", "least_change_taken_as_resolved": "26%"}, "mean bond length": {"bar": "missed, with an error in a change of 2.7% among films, against a bar of 2% and 22% for predicting no change", "least_change_taken_as_resolved": "4%"}, "mean coordination number": {"bar": "missed, with an error in a change of 13% (15% among films), against a bar of 10% and 69% for predicting no change", "least_change_taken_as_resolved": "17%"}}}, "atoms_in_the_cell": {"Hf": 16, "Nb": 4, "O": 66, "Si": 12}, "density_g_per_cm3": 5.751, "youngs_modulus_gpa": 92.66, "mean_coordination": 5.156, "mean_bond_length_angstrom": 1.931, "formation_energy_ev_per_atom": -3.284, "static_dielectric_constant": 11.575, "refractive_index": 1.858, "tauc_gap_ev": 4.234, "bulk_modulus_gpa": 76.813, "shear_modulus_gpa": 35.667, "electronic_dielectric_constant": 3.359, "hse06_gap_between_levels_at_gamma_ev": 4.151, "failures": [], "structure_from_the_learned_potential": {"cubic_cell_side_angstrom": 11.042, "positions_angstrom": {"Hf": [[4.195, 6.344, 4.225], [9.763, 5.822, 0.641], [8.855, 6.204, 8.375], [8.355, 10.927, 9.292], [6.528, 7.677, 10.284], [9.282, 0.246, 1.173], [2.353, 8.12, 1.546], [6.576, 2.306, 0.943], [3.977, 0.141, 2.669], [10.92, 2.933, 9.943], [9.314, 7.284, 5.059], [0.269, 2.616, 6.027], [5.871, 1.94, 6.546], [0.606, 5.255, 3.473], [5.905, 5.236, 7.365], [0.707, 2.44, 2.117]], "Nb": [[6.278, 8.406, 3.089], [3.311, 1.722, 11.019], [2.819, 3.422, 7.728], [1.243, 5.949, 6.749]], "O": [[2.349, 5.212, 8.156], [7.734, 8.117, 4.176], [2.402, 10.158, 5.943], [6.552, 8.18, 1.316], [4.919, 1.133, 1.23], [3.389, 10.988, 10.428], [4.713, 4.527, 8.828], [8.314, 4.735, 3.988], [9.356, 8.022, 6.995], [10.172, 4.719, 10.034], [7.409, 3.354, 10.543], [0.735, 2.913, 8.143], [9.271, 2.096, 9.121], [4.421, 3.291, 6.686], [3.762, 9.367, 2.095], [9.297, 9.531, 2.241], [3.123, 5.08, 10.951], [6.79, 3.839, 6.021], [0.433, 3.213, 4.028], [8.5, 6.741, 10.204], [3.68, 6.419, 2.093], [9.065, 10.647, 7.405], [1.603, 2.676, 0.051], [2.246, 8.639, 10.745], [10.348, 1.928, 0.722], [10.235, 7.087, 3.178], [0.421, 9.553, 7.581], [2.213, 6.12, 4.36], [5.677, 5.864, 10.851], [4.776, 8.632, 10.071], [6.757, 6.759, 8.3], [10.691, 4.329, 1.836], [3.225, 2.27, 9.169], [7.619, 0.745, 0.007], [8.099, 5.712, 1.636], [3.494, 0.854, 4.399], [6.389, 1.514, 4.709], [7.921, 4.374, 8.281], [8.279, 5.875, 6.216], [2.946, 9.466, 8.366], [7.756, 1.28, 2.398], [6.473, 3.718, 2.338], [4.558, 0.502, 6.768], [0.852, 8.982, 2.451], [10.853, 6.071, 7.859], [4.772, 3.202, 0.05], [8.503, 0.03, 4.507], [2.412, 1.146, 1.784], [1.317, 6.234, 1.561], [7.406, 9.293, 9.506], [10.4, 7.683, 0.68], [1.991, 7.677, 6.653], [6.131, 10.428, 3.258], [10.631, 0.622, 2.957], [4.717, 8.198, 4.166], [6.944, 1.845, 8.274], [2.285, 4.037, 2.367], [9.846, 10.565, 10.482], [4.72, 6.022, 6.079], [6.108, 6.147, 3.347], [1.703, 4.14, 6.096], [2.222, 1.723, 6.543], [10.826, 5.87, 5.276], [9.447, 3.376, 6.043], [10.241, 9.418, 5.143], [10.883, 0.774, 5.515]], "Si": [[10.418, 8.381, 2.117], [2.668, 5.3, 1.435], [3.401, 9.404, 9.905], [10.025, 9.522, 6.858], [4.653, 4.742, 10.442], [8.273, 4.345, 5.568], [7.883, 2.952, 9.07], [7.209, 5.061, 2.785], [1.944, 9.213, 7.159], [7.209, 0.566, 3.739], [10.118, 10.99, 4.376], [3.164, 0.543, 5.944]]}}, "structure_relaxed_by_dft": {"cubic_cell_side_angstrom": 11.008, "positions_angstrom": {"Hf": [[4.165, 6.326, 4.223], [9.751, 5.845, 0.635], [8.867, 6.177, 8.378], [8.307, 10.908, 9.254], [6.507, 7.654, 10.254], [9.254, 0.257, 1.154], [2.33, 8.098, 1.533], [6.55, 2.303, 0.95], [3.981, 0.121, 2.662], [10.889, 2.958, 9.918], [9.278, 7.247, 5.057], [0.277, 2.587, 6.004], [5.863, 1.924, 6.53], [0.579, 5.223, 3.451], [5.915, 5.232, 7.352], [0.706, 2.412, 2.107]], "Nb": [[6.248, 8.375, 3.084], [3.301, 1.707, 10.991], [2.822, 3.407, 7.695], [1.265, 5.923, 6.683]], "O": [[2.368, 5.2, 8.114], [7.703, 8.079, 4.169], [2.394, 10.12, 5.886], [6.557, 8.167, 1.314], [4.911, 1.114, 1.223], [3.371, 10.943, 10.404], [4.713, 4.502, 8.798], [8.291, 4.763, 3.995], [9.31, 7.994, 6.992], [10.128, 4.755, 9.96], [7.38, 3.37, 10.527], [0.722, 2.923, 8.113], [9.249, 2.103, 9.108], [4.409, 3.267, 6.646], [3.768, 9.321, 2.053], [9.271, 9.524, 2.277], [3.107, 5.085, 10.904], [6.766, 3.819, 6.007], [0.421, 3.196, 4.01], [8.492, 6.762, 10.193], [3.646, 6.406, 2.098], [9.029, 10.626, 7.374], [1.599, 2.684, 0.059], [2.191, 8.611, 10.696], [10.315, 1.923, 0.7], [10.191, 7.057, 3.161], [0.425, 9.521, 7.548], [2.178, 6.084, 4.384], [5.672, 5.838, 10.845], [4.737, 8.578, 10.06], [6.754, 6.742, 8.302], [10.656, 4.304, 1.793], [3.199, 2.266, 9.152], [7.588, 0.756, 0.001], [8.089, 5.702, 1.636], [3.494, 0.877, 4.377], [6.379, 1.52, 4.69], [7.891, 4.359, 8.256], [8.251, 5.846, 6.237], [2.95, 9.453, 8.321], [7.744, 1.282, 2.388], [6.453, 3.701, 2.36], [4.553, 0.486, 6.743], [0.86, 8.961, 2.495], [10.85, 6.071, 7.802], [4.746, 3.192, 0.067], [8.488, 0.022, 4.497], [2.409, 1.128, 1.775], [1.288, 6.211, 1.547], [7.341, 9.282, 9.46], [10.392, 7.712, 0.679], [2.018, 7.651, 6.612], [6.112, 10.399, 3.251], [10.614, 0.624, 2.931], [4.67, 8.182, 4.151], [6.915, 1.826, 8.275], [2.271, 4.018, 2.362], [9.798, 10.512, 10.442], [4.71, 5.997, 6.064], [6.068, 6.133, 3.33], [1.716, 4.106, 6.055], [2.213, 1.705, 6.535], [10.769, 5.822, 5.252], [9.417, 3.339, 6.028], [10.205, 9.358, 5.125], [10.869, 0.743, 5.489]], "Si": [[10.391, 8.374, 2.135], [2.648, 5.281, 1.426], [3.369, 9.363, 9.869], [9.988, 9.489, 6.841], [4.64, 4.729, 10.412], [8.251, 4.322, 5.568], [7.855, 2.947, 9.058], [7.187, 5.056, 2.778], [1.948, 9.185, 7.116], [7.197, 0.563, 3.729], [10.101, 10.931, 4.345], [3.161, 0.535, 5.915]]}}, "run_times": ["melt and quench on the learned potential PET-MAD-S 1.6 (with VASP's single points, to correct its pressure), 6 runs (97 to 101 atoms): 4,630 to 7,838 s each on 4 vCPUs (AMD EPYC, Intel Xeon).", "r²SCAN+rVV10 relaxation in VASP, 6 runs (97 to 101 atoms): 408 to 1,098 s each on 16 vCPUs (AMD EPYC, Intel Xeon).", "r²SCAN response to a field in VASP, 4 runs (97 to 101 atoms): 1,127 to 2,986 s each on 16 vCPUs (AMD EPYC, Intel Xeon).", "r²SCAN response to a field in VASP (again, by damped steps, as the Born charges had missed their sum rule), 2 runs (97 to 98 atoms): 3,196 to 4,072 s each on 16 vCPUs (AMD EPYC).", "r²SCAN+rVV10 force constants in VASP, 4 runs (97 to 101 atoms): 664 to 1,348 s each on 16 vCPUs (AMD EPYC).", "r²SCAN+rVV10 elastic constants in VASP, 6 runs (97 to 101 atoms): 755 to 2,467 s each on 16 vCPUs (AMD EPYC, Intel Xeon).", "HSE06 levels in VASP, 4 runs (97 to 101 atoms): 130 to 296 s each on 16 vCPUs (AMD EPYC, Intel Xeon).", "r²SCAN optical spectrum in VASP, 4 runs (97 to 101 atoms): 634 to 1,210 s each on 16 vCPUs (AMD EPYC, Intel Xeon)."]}